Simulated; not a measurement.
{"material": "amorphous Al₀.₉Hf₀.₁O₁.₁₃N₀.₂₈ on Si", "family": "amorphous insulators on silicon, germanium and other cubic channels", "design": {"channel": "Si", "host": "Al", "guest": "Hf", "share": 0.1, "nitrogen": 0.2}, "what": "one periodic stack of amorphous Al₀.₉Hf₀.₁O₁.₁₃N₀.₂₈ and Si(001), with two interfaces", "formula": "Al51Hf6N19O76Si88", "method": "A stack is periodic, with two abrupt interfaces on Si(001), and has no native oxide, interlayer, hydrogen or fixed charge. The insulator has just enough extra anions to take the electrons of the faces' cut bonds. The insulator was melted and quenched between the faces by the learned potential PET-MAD, with every mass set to 25 u, under restraints that keep the channel whole, its back bonds free of anions, the anions apart and the film unpolarised. Then r²SCAN relaxed it for up to about eight steps at one k-point, with the channel's inner planes held, and lined up the two sides by the potentials at their atoms. The insulator's edges are medians over 6 cells of the glass alone, which PET-MAD quenched and r²SCAN relaxed. They are from PBE0 with 1/ε∞ of exact exchange, in one snapshot of PET-MAD's zero-point and 300 K vibrations. The channel's edges are HSE06's at r²SCAN's lattice, with the valence edge raised as spin–orbit coupling raises r²SCAN's. The code is our DFT code, but for the channel's lattice and spin–orbit shift and the glass's ε∞, which are VASP's.", "check_against_measurements": {"summary": "This method failed its check, against internal photoemission from one group on 12 channels and photoemission from seven groups on silicon. Between channels, a change in the insulator's conduction edge over the channel's valence edge was 0.68 eV off (root mean square), where 0.5 was allowed and predicting no change gives 0.70. A change of insulator was 0.69 eV off for electrons, against 0.64, and 0.87 for holes, against 0.92. Without silica, both were about twice as far off as predicting no change. Against internal photoemission, the conduction edges of insulators other than silica lay 0.5 eV too low on silicon, on average, and 0.5 eV too high on germanium. Barriers for holes were 0.7 eV too high on average, and Al₂O₃'s and HfO₂'s on silicon 0.9 to 2.3 eV too high. Nine of the alloy channels weren't compared, SiGe among them. The channel's gap, which the barrier for electrons subtracts, is unchecked, as are the density, the permittivity and the bonds.", "properties": {}}, "caveats": ["The potential feels no long-range field, and it sets where the ions near the interface end up, and so the interface's dipole. Melting eight pairs again in r²SCAN moved their mean barriers by up to 0.7 eV, and the standard errors leave that out.", "A stack has a gap if r²SCAN gives it over 0.3 eV at its one k-point. The others are averaged in, and the mean is unsound if they are the majority.", "By our own rule, a cell is partly crystallised if its cations' strongest Bragg peak is over half a perfect crystal's. Glassy ones have 0.15 to 0.4 of it, and some lie between.", "The hybrid's gaps of these glasses can miss those of real films by about 2 eV either way. Silica's is 9.9 eV against a measured 8.9 (Afanas'ev and Stesmans, 2000)."], "why_null": "On silicon, melts by this potential put the conduction edges of Al₂O₃, AlN and ZrO₂ 0.9 to 1.7 eV below those from internal photoemission, so such melts' barriers are left null where the cations are mostly Al or mostly Zr.", "against_photoemission": "This very pair wasn't compared. In the check's Al₂O₃ on Si, the insulator's conduction edge over the channel's valence edge is 1.37 eV below the median of 4 series of measurements (whose values span 0.6 eV), and the barrier for holes is 1.87 eV above the median of 6 series of measurements (whose values span 1.0 eV). Nitrogen moves the valence edge, and this design may miss by another amount.", "this_stack": {"electron_barrier_ev": null, "hole_barrier_ev": null, "r2scan_gap_at_one_k_point_ev": 0.596}, "mean_of_all_stacks": {"electron_barrier_ev": null, "hole_barrier_ev": null, "percent_with_a_gap": 100.0}, "partly_crystallised": false, "strongest_bragg_peak_of_the_cations": 0.173, "mean_atom_of_the_channel_faces": {"bonds_to_insulator_anions": 1.938, "bonds_to_insulator_cations": 0.062, "bonds_along_the_face": 0.0, "share_with_under_four_bonds": 0.062}, "largest_force_left_ev_angstrom": 0.065, "quench_ps": 13.8, "structure_from_learned_potential": {"lattice_angstrom": [[10.88, 0.0, 0.0], [0.0, 10.88, 0.0], [0.0, 0.0, 30.867]], "sites_fractional": [["Si", 0.9684, 0.9718, 0.4287], ["Si", 0.2715, 0.2733, 0.4341], ["Si", 0.0162, 0.5055, 0.4468], ["Si", 0.2227, 0.7202, 0.4489], ["Si", 0.5028, 0.0188, 0.4359], ["Si", 0.711, 0.2095, 0.4467], ["Si", 0.4632, 0.487, 0.4449], ["Si", 0.7913, 0.7775, 0.451], ["Si", 0.1226, 0.3813, 0.3957], ["Si", 0.3845, 0.1388, 0.3902], ["Si", 0.1334, 0.8703, 0.399], ["Si", 0.3653, 0.6265, 0.3985], ["Si", 0.6211, 0.3774, 0.4044], ["Si", 0.862, 0.1282, 0.3962], ["Si", 0.634, 0.8719, 0.4027], ["Si", 0.886, 0.6329, 0.4011], ["Si", 0.9978, 0.2512, 0.3534], ["Si", 0.2524, 0.0021, 0.3531], ["Si", 0.0031, 0.7515, 0.3529], ["Si", 0.2483, 0.5028, 0.3517], ["Si", 0.5113, 0.2626, 0.3507], ["Si", 0.7457, 0.9941, 0.3527], ["Si", 0.5017, 0.7506, 0.3561], ["Si", 0.7528, 0.5036, 0.3578], ["Si", 0.125, 0.125, 0.3084], ["Si", 0.375, 0.375, 0.3084], ["Si", 0.125, 0.625, 0.3084], ["Si", 0.375, 0.875, 0.3084], ["Si", 0.625, 0.125, 0.3084], ["Si", 0.875, 0.375, 0.3084], ["Si", 0.625, 0.625, 0.3084], ["Si", 0.875, 0.875, 0.3084], ["Si", 0.0, 0.0, 0.2643], ["Si", 0.25, 0.25, 0.2643], ["Si", 0.0, 0.5, 0.2643], ["Si", 0.25, 0.75, 0.2643], ["Si", 0.5, 0.0, 0.2643], ["Si", 0.75, 0.25, 0.2643], ["Si", 0.5, 0.5, 0.2643], ["Si", 0.75, 0.75, 0.2643], ["Si", 0.125, 0.375, 0.2203], ["Si", 0.375, 0.125, 0.2203], ["Si", 0.125, 0.875, 0.2203], ["Si", 0.375, 0.625, 0.2203], ["Si", 0.625, 0.375, 0.2203], ["Si", 0.875, 0.125, 0.2203], ["Si", 0.625, 0.875, 0.2203], ["Si", 0.875, 0.625, 0.2203], ["Si", 0.0, 0.25, 0.1762], ["Si", 0.25, 0.0, 0.1762], ["Si", 0.0, 0.75, 0.1762], ["Si", 0.25, 0.5, 0.1762], ["Si", 0.5, 0.25, 0.1762], ["Si", 0.75, 0.0, 0.1762], ["Si", 0.5, 0.75, 0.1762], ["Si", 0.75, 0.5, 0.1762], ["Si", 0.125, 0.125, 0.1322], ["Si", 0.375, 0.375, 0.1322], ["Si", 0.125, 0.625, 0.1322], ["Si", 0.375, 0.875, 0.1322], ["Si", 0.625, 0.125, 0.1322], ["Si", 0.875, 0.375, 0.1322], ["Si", 0.625, 0.625, 0.1322], ["Si", 0.875, 0.875, 0.1322], ["Si", 0.9958, 0.0025, 0.0846], ["Si", 0.249, 0.2509, 0.0862], ["Si", 0.0004, 0.5023, 0.0891], ["Si", 0.253, 0.7485, 0.0869], ["Si", 0.4978, 0.0028, 0.0866], ["Si", 0.7581, 0.2402, 0.089], ["Si", 0.499, 0.5011, 0.0876], ["Si", 0.7465, 0.757, 0.0857], ["Si", 0.1214, 0.379, 0.043], ["Si", 0.3778, 0.1311, 0.0411], ["Si", 0.1267, 0.8752, 0.0436], ["Si", 0.3798, 0.6252, 0.0399], ["Si", 0.6324, 0.3694, 0.0509], ["Si", 0.8698, 0.1254, 0.0355], ["Si", 0.6217, 0.8854, 0.0387], ["Si", 0.8808, 0.6317, 0.0456], ["Si", 0.9733, 0.2873, 0.9967], ["Si", 0.2684, 0.981, 0.9995], ["Si", 0.021, 0.7344, 0.9988], ["Si", 0.225, 0.5248, 0.9993], ["Si", 0.5235, 0.2537, 0.0008], ["Si", 0.7104, 0.0338, 0.988], ["Si", 0.4794, 0.7743, 0.9938], ["Si", 0.7662, 0.4836, 0.0089], ["O", 0.4031, 0.0215, 0.6333], ["O", 0.8321, 0.6957, 0.8178], ["Al", 0.3963, 0.41, 0.9212], ["O", 0.502, 0.3214, 0.8294], ["O", 0.2525, 0.8685, 0.6952], ["O", 0.2206, 0.2749, 0.5549], ["N", 0.4609, 0.0026, 0.902], ["O", 0.7885, 0.0093, 0.5573], ["Al", 0.2115, 0.5395, 0.8395], ["O", 0.9568, 0.3396, 0.8527], ["O", 0.1345, 0.4532, 0.7931], ["O", 0.2209, 0.6078, 0.7072], ["O", 0.8649, 0.9435, 0.7897], ["O", 0.6, 0.1073, 0.4701], ["O", 0.6015, 0.557, 0.8013], ["Al", 0.162, 0.1639, 0.5209], ["O", 0.3403, 0.0196, 0.8307], ["Al", 0.1004, 0.8626, 0.7225], ["O", 0.5522, 0.9275, 0.7118], ["N", 0.4016, 0.685, 0.635], ["Al", 0.2396, 0.3106, 0.6689], ["N", 0.495, 0.9515, 0.5421], ["O", 0.016, 0.8781, 0.5597], ["O", 0.0337, 0.0848, 0.8007], ["O", 0.765, 0.1096, 0.7251], ["O", 0.7548, 0.3688, 0.7141], ["Al", 0.1654, 0.9331, 0.5776], ["Al", 0.5929, 0.2026, 0.8053], ["Al", 0.4953, 0.9577, 0.8439], ["Al", 0.7941, 0.2706, 0.8583], ["N", 0.1669, 0.1964, 0.8679], ["Hf", 0.2585, 0.0426, 0.8923], ["O", 0.7786, 0.2271, 0.492], ["O", 0.7681, 0.8727, 0.6989], ["N", 0.1213, 0.6299, 0.9768], ["N", 0.6594, 0.9112, 0.8587], ["Al", 0.3423, 0.7194, 0.6895], ["O", 0.1503, 0.9169, 0.8581], ["O", 0.6058, 0.1572, 0.6686], ["Al", 0.2377, 0.5008, 0.7508], ["Hf", 0.4692, 0.694, 0.7887], ["Al", 0.5958, 0.0804, 0.5329], ["Al", 0.7827, 0.5041, 0.679], ["O", 0.4956, 0.5661, 0.4872], ["O", 0.2652, 0.4821, 0.9475], ["O", 0.1139, 0.8604, 0.7803], ["Al", 0.3413, 0.2806, 0.8485], ["O", 0.9417, 0.5313, 0.6709], ["Al", 0.9824, 0.7333, 0.5884], ["N", 0.8889, 0.9041, 0.4703], ["O", 0.3161, 0.5871, 0.7933], ["Al", 0.7737, 0.0247, 0.884], ["O", 0.3672, 0.3731, 0.457], ["O", 0.8489, 0.4896, 0.7896], ["N", 0.8359, 0.3086, 0.576], ["Al", 0.4514, 0.9856, 0.7503], ["Al", 0.2746, 0.0259, 0.6694], ["O", 0.2215, 0.0177, 0.5338], ["Al", 0.0072, 0.9366, 0.8252], ["Hf", 0.0969, 0.259, 0.807], ["O", 0.0335, 0.2626, 0.9495], ["Hf", 0.3078, 0.402, 0.5856], ["Al", 0.5311, 0.581, 0.6135], ["Al", 0.7984, 0.9245, 0.6104], ["O", 0.388, 0.971, 0.4625], ["O", 0.1581, 0.1706, 0.6734], ["O", 0.1384, 0.9864, 0.63], ["Al", 0.0919, 0.5854, 0.6654], ["Hf", 0.8824, 0.5467, 0.8544], ["N", 0.6898, 0.5132, 0.629], ["O", 0.7481, 0.2564, 0.8011], ["N", 0.8512, 0.7711, 0.6238], ["O", 0.0629, 0.5632, 0.8743], ["O", 0.6463, 0.9439, 0.6289], ["Al", 0.5811, 0.4566, 0.8469], ["O", 0.4937, 0.4402, 0.586], ["Al", 0.7464, 0.6162, 0.7745], ["Al", 0.9241, 0.9826, 0.5234], ["O", 0.6816, 0.5467, 0.9731], ["N", 0.7475, 0.6413, 0.7148], ["Al", 0.611, 0.6253, 0.5195], ["Al", 0.5874, 0.8939, 0.9155], ["Al", 0.901, 0.2924, 0.5216], ["Al", 0.6629, 0.2354, 0.713], ["Al", 0.7578, 0.8458, 0.8167], ["O", 0.3666, 0.8723, 0.9856], ["O", 0.7361, 0.4256, 0.8673], ["O", 0.865, 0.3891, 0.9857], ["Al", 0.637, 0.7802, 0.7191], ["O", 0.407, 0.2451, 0.9006], ["O", 0.8813, 0.1494, 0.8852], ["N", 0.6067, 0.1916, 0.5798], ["N", 0.9432, 0.4376, 0.4896], ["O", 0.6571, 0.1688, 0.8713], ["O", 0.6462, 0.7799, 0.7778], ["O", 0.2944, 0.425, 0.8667], ["Al", 0.2713, 0.682, 0.5952], ["O", 0.9963, 0.1362, 0.523], ["O", 0.8946, 0.6208, 0.5622], ["N", 0.7469, 0.681, 0.4898], ["O", 0.2115, 0.0302, 0.9538], ["O", 0.1194, 0.6145, 0.4604], ["N", 0.6094, 0.1501, 0.9694], ["O", 0.6985, 0.4902, 0.5364], ["N", 0.5289, 0.7459, 0.9386], ["Al", 0.1609, 0.5954, 0.9213], ["Al", 0.8499, 0.8171, 0.9187], ["O", 0.2718, 0.7814, 0.4926], ["Al", 0.5368, 0.1501, 0.9141], ["O", 0.27, 0.5594, 0.561], ["O", 0.9608, 0.7976, 0.9564], ["O", 0.3722, 0.2719, 0.6381], ["Al", 0.6401, 0.6111, 0.926], ["O", 0.2667, 0.6586, 0.8834], ["O", 0.4781, 0.6975, 0.7226], ["Al", 0.4927, 0.162, 0.6258], ["Al", 0.0263, 0.0728, 0.6592], ["Hf", 0.4942, 0.8618, 0.5979], ["N", 0.5111, 0.5325, 0.8939], ["O", 0.8987, 0.9018, 0.8708], ["O", 0.3521, 0.0916, 0.7224], ["Al", 0.6777, 0.006, 0.6855], ["O", 0.5378, 0.2516, 0.7497], ["O", 0.1165, 0.685, 0.6173], ["O", 0.0106, 0.0032, 0.7117], ["O", 0.5399, 0.05, 0.7949], ["O", 0.465, 0.358, 0.9695], ["O", 0.0202, 0.7438, 0.6983], ["O", 0.4496, 0.7825, 0.8471], ["O", 0.371, 0.8585, 0.7739], ["N", 0.5989, 0.7017, 0.5749], ["Al", 0.2471, 0.9016, 0.81], ["Al", 0.374, 0.2402, 0.7463], ["O", 0.1884, 0.4421, 0.6412], ["O", 0.8744, 0.0656, 0.6323], ["O", 0.1955, 0.1931, 0.468], ["Al", 0.8636, 0.7439, 0.6845], ["Al", 0.9133, 0.0746, 0.7548], ["Al", 0.346, 0.9151, 0.5134], ["Al", 0.7808, 0.1619, 0.5904], ["Al", 0.6746, 0.3833, 0.5805], ["Al", 0.4256, 0.6828, 0.8928], ["O", 0.2941, 0.8336, 0.5763], ["O", 0.7883, 0.6639, 0.902], ["O", 0.2909, 0.364, 0.7216], ["O", 0.9634, 0.2513, 0.7563], ["Al", 0.8387, 0.348, 0.7637], ["N", 0.7399, 0.9488, 0.9394], ["Al", 0.0219, 0.2326, 0.8959], ["Al", 0.7561, 0.6448, 0.596], ["Al", 0.8391, 0.5518, 0.5138], ["O", 0.2876, 0.2481, 0.7946]]}, "structure_after_r2scan": {"lattice_angstrom": [[10.88, 0.0, 0.0], [0.0, 10.88, 0.0], [0.0, 0.0, 30.867]], "sites_fractional": [["Si", 0.9634, 0.9689, 0.4285], ["Si", 0.2696, 0.2707, 0.434], ["Si", 0.0159, 0.5041, 0.4466], ["Si", 0.221, 0.7178, 0.4477], ["Si", 0.4999, 0.0186, 0.4348], ["Si", 0.71, 0.2093, 0.4465], ["Si", 0.4618, 0.4825, 0.4444], ["Si", 0.7881, 0.7743, 0.4507], ["Si", 0.1211, 0.3793, 0.3961], ["Si", 0.382, 0.1381, 0.3896], ["Si", 0.1307, 0.869, 0.3991], ["Si", 0.3645, 0.6239, 0.3987], ["Si", 0.6201, 0.3759, 0.4045], ["Si", 0.8603, 0.128, 0.3962], ["Si", 0.6306, 0.8694, 0.4034], ["Si", 0.8839, 0.6318, 0.4015], ["Si", 0.9972, 0.2506, 0.3531], ["Si", 0.2508, 0.0003, 0.3529], ["Si", 0.0008, 0.7489, 0.3526], ["Si", 0.2471, 0.501, 0.3517], ["Si", 0.5103, 0.2615, 0.3506], ["Si", 0.744, 0.991, 0.3529], ["Si", 0.4997, 0.749, 0.3558], ["Si", 0.7523, 0.5023, 0.3574], ["Si", 0.125, 0.125, 0.3084], ["Si", 0.375, 0.375, 0.3084], ["Si", 0.125, 0.625, 0.3084], ["Si", 0.375, 0.875, 0.3084], ["Si", 0.625, 0.125, 0.3084], ["Si", 0.875, 0.375, 0.3084], ["Si", 0.625, 0.625, 0.3084], ["Si", 0.875, 0.875, 0.3084], ["Si", 0.0, 0.0, 0.2643], ["Si", 0.25, 0.25, 0.2643], ["Si", 0.0, 0.5, 0.2643], ["Si", 0.25, 0.75, 0.2643], ["Si", 0.5, 0.0, 0.2643], ["Si", 0.75, 0.25, 0.2643], ["Si", 0.5, 0.5, 0.2643], ["Si", 0.75, 0.75, 0.2643], ["Si", 0.125, 0.375, 0.2203], ["Si", 0.375, 0.125, 0.2203], ["Si", 0.125, 0.875, 0.2203], ["Si", 0.375, 0.625, 0.2203], ["Si", 0.625, 0.375, 0.2203], ["Si", 0.875, 0.125, 0.2203], ["Si", 0.625, 0.875, 0.2203], ["Si", 0.875, 0.625, 0.2203], ["Si", 0.0, 0.25, 0.1762], ["Si", 0.25, 0.0, 0.1762], ["Si", 0.0, 0.75, 0.1762], ["Si", 0.25, 0.5, 0.1762], ["Si", 0.5, 0.25, 0.1762], ["Si", 0.75, 0.0, 0.1762], ["Si", 0.5, 0.75, 0.1762], ["Si", 0.75, 0.5, 0.1762], ["Si", 0.125, 0.125, 0.1322], ["Si", 0.375, 0.375, 0.1322], ["Si", 0.125, 0.625, 0.1322], ["Si", 0.375, 0.875, 0.1322], ["Si", 0.625, 0.125, 0.1322], ["Si", 0.875, 0.375, 0.1322], ["Si", 0.625, 0.625, 0.1322], ["Si", 0.875, 0.875, 0.1322], ["Si", 0.9964, 0.0008, 0.085], ["Si", 0.25, 0.2487, 0.0866], ["Si", 0.0016, 0.5005, 0.0891], ["Si", 0.2532, 0.7468, 0.087], ["Si", 0.4984, 0.001, 0.0866], ["Si", 0.7585, 0.2389, 0.0892], ["Si", 0.5003, 0.4988, 0.0879], ["Si", 0.7479, 0.7546, 0.0862], ["Si", 0.1213, 0.3739, 0.0431], ["Si", 0.3766, 0.128, 0.0411], ["Si", 0.1242, 0.8712, 0.0437], ["Si", 0.3789, 0.6198, 0.0399], ["Si", 0.6308, 0.3654, 0.0509], ["Si", 0.8689, 0.1207, 0.0357], ["Si", 0.6213, 0.8795, 0.0389], ["Si", 0.8797, 0.6281, 0.0457], ["Si", 0.9717, 0.2824, 0.9976], ["Si", 0.2676, 0.9758, 0.0009], ["Si", 0.02, 0.7289, 0.9991], ["Si", 0.2237, 0.5191, 0.9999], ["Si", 0.5236, 0.2469, 0.0011], ["Si", 0.7096, 0.0256, 0.9888], ["Si", 0.4771, 0.7691, 0.9949], ["Si", 0.7663, 0.4787, 0.0099], ["O", 0.4019, 0.0132, 0.6342], ["O", 0.8309, 0.685, 0.8183], ["Al", 0.392, 0.401, 0.9207], ["O", 0.4992, 0.3113, 0.8305], ["O", 0.2506, 0.8594, 0.696], ["O", 0.2223, 0.2659, 0.5554], ["N", 0.4607, 0.9923, 0.903], ["O", 0.7933, 0.0001, 0.5594], ["Al", 0.2113, 0.5298, 0.8402], ["O", 0.9534, 0.3301, 0.8531], ["O", 0.1342, 0.4444, 0.794], ["O", 0.22, 0.598, 0.7075], ["O", 0.8636, 0.9331, 0.7899], ["O", 0.596, 0.1079, 0.4696], ["O", 0.6007, 0.5471, 0.802], ["Al", 0.1612, 0.1572, 0.5207], ["O", 0.3397, 0.011, 0.8322], ["Al", 0.0988, 0.8532, 0.7234], ["O", 0.5514, 0.9187, 0.7129], ["N", 0.4012, 0.6761, 0.6356], ["Al", 0.2387, 0.302, 0.669], ["N", 0.4925, 0.9461, 0.5424], ["O", 0.0176, 0.8693, 0.56], ["O", 0.0309, 0.0755, 0.8014], ["O", 0.763, 0.1004, 0.7258], ["O", 0.7522, 0.3592, 0.7147], ["Al", 0.1659, 0.9255, 0.578], ["Al", 0.5895, 0.1939, 0.8056], ["Al", 0.4946, 0.949, 0.8446], ["Al", 0.7911, 0.2604, 0.8589], ["N", 0.1645, 0.19, 0.8681], ["Hf", 0.2598, 0.0373, 0.8937], ["O", 0.7767, 0.2255, 0.4922], ["O", 0.7663, 0.8637, 0.6992], ["N", 0.1212, 0.6244, 0.9776], ["N", 0.6576, 0.9017, 0.8593], ["Al", 0.3407, 0.7109, 0.6901], ["O", 0.149, 0.9105, 0.8591], ["O", 0.6038, 0.1473, 0.6691], ["Al", 0.2363, 0.4919, 0.7513], ["Hf", 0.4693, 0.6851, 0.7894], ["Al", 0.5848, 0.0801, 0.5319], ["Al", 0.7829, 0.4949, 0.6795], ["O", 0.4968, 0.5588, 0.4874], ["O", 0.2637, 0.4744, 0.9482], ["O", 0.1137, 0.8518, 0.7813], ["Al", 0.3352, 0.2695, 0.849], ["O", 0.9425, 0.5185, 0.6719], ["Al", 0.9832, 0.7257, 0.589], ["N", 0.8847, 0.9022, 0.4704], ["O", 0.3168, 0.5767, 0.7937], ["Al", 0.7707, 0.0156, 0.8845], ["O", 0.3654, 0.3696, 0.4573], ["O", 0.8467, 0.4793, 0.79], ["N", 0.8334, 0.2997, 0.5761], ["Al", 0.449, 0.9762, 0.7508], ["Al", 0.273, 0.0166, 0.67], ["O", 0.2209, 0.0112, 0.5344], ["Al", 0.006, 0.9272, 0.8259], ["Hf", 0.0934, 0.2492, 0.8077], ["O", 0.0291, 0.2535, 0.9502], ["Hf", 0.3078, 0.3939, 0.5859], ["Al", 0.531, 0.5733, 0.6139], ["Al", 0.7986, 0.9157, 0.6115], ["O", 0.388, 0.9724, 0.4633], ["O", 0.1568, 0.1624, 0.6734], ["O", 0.1376, 0.977, 0.6307], ["Al", 0.0919, 0.573, 0.6654], ["Hf", 0.8793, 0.5359, 0.8549], ["N", 0.6905, 0.5058, 0.6292], ["O", 0.745, 0.247, 0.8018], ["N", 0.8514, 0.7617, 0.6245], ["O", 0.0601, 0.5536, 0.8748], ["O", 0.6454, 0.934, 0.6295], ["Al", 0.5786, 0.4471, 0.8475], ["O", 0.4941, 0.4321, 0.5866], ["Al", 0.745, 0.6067, 0.7749], ["Al", 0.9238, 0.976, 0.5239], ["O", 0.68, 0.5407, 0.9742], ["N", 0.7463, 0.6319, 0.7153], ["Al", 0.6107, 0.6208, 0.5196], ["Al", 0.5863, 0.8845, 0.9164], ["Al", 0.9003, 0.2886, 0.5217], ["Al", 0.6604, 0.2256, 0.7134], ["Al", 0.7584, 0.836, 0.8181], ["O", 0.3654, 0.8674, 0.9863], ["O", 0.7336, 0.4153, 0.8681], ["O", 0.8655, 0.3858, 0.9862], ["Al", 0.6361, 0.7713, 0.7198], ["O", 0.399, 0.2294, 0.9008], ["O", 0.879, 0.1394, 0.8854], ["N", 0.6041, 0.1836, 0.5797], ["N", 0.9441, 0.4339, 0.4898], ["O", 0.6546, 0.1593, 0.8724], ["O", 0.646, 0.7693, 0.7787], ["O", 0.2947, 0.4158, 0.8674], ["Al", 0.2706, 0.6738, 0.596], ["O", 0.9958, 0.1299, 0.5232], ["O", 0.8962, 0.615, 0.5621], ["N", 0.7467, 0.6777, 0.4902], ["O", 0.2114, 0.024, 0.9546], ["O", 0.1193, 0.6112, 0.4607], ["N", 0.6083, 0.1408, 0.9703], ["O", 0.7006, 0.4885, 0.5378], ["N", 0.5256, 0.7374, 0.9397], ["Al", 0.1575, 0.5872, 0.9219], ["Al", 0.8474, 0.8078, 0.919], ["O", 0.2722, 0.7774, 0.4918], ["Al", 0.5337, 0.1408, 0.9153], ["O", 0.2701, 0.5513, 0.5619], ["O", 0.9593, 0.7899, 0.9563], ["O", 0.3722, 0.2641, 0.6388], ["Al", 0.6364, 0.602, 0.9271], ["O", 0.2643, 0.6488, 0.8839], ["O", 0.4762, 0.69, 0.7234], ["Al", 0.4915, 0.1534, 0.6261], ["Al", 0.0254, 0.0641, 0.6599], ["Hf", 0.4937, 0.8543, 0.5977], ["N", 0.509, 0.5238, 0.8945], ["O", 0.8959, 0.8902, 0.8704], ["O", 0.3492, 0.082, 0.723], ["Al", 0.6762, 0.9969, 0.6861], ["O", 0.5345, 0.2429, 0.7499], ["O", 0.1159, 0.6752, 0.6184], ["O", 0.0107, 0.9947, 0.7125], ["O", 0.5375, 0.0414, 0.7954], ["O", 0.4667, 0.3462, 0.9674], ["O", 0.0175, 0.7351, 0.6997], ["O", 0.448, 0.7725, 0.8476], ["O", 0.3699, 0.8504, 0.7752], ["N", 0.5986, 0.6951, 0.5759], ["Al", 0.246, 0.8939, 0.8114], ["Al", 0.3704, 0.2306, 0.7468], ["O", 0.1877, 0.4335, 0.6415], ["O", 0.8735, 0.0579, 0.634], ["O", 0.1948, 0.1896, 0.4683], ["Al", 0.862, 0.7355, 0.6854], ["Al", 0.9117, 0.065, 0.7553], ["Al", 0.3443, 0.9104, 0.5127], ["Al", 0.7794, 0.152, 0.5901], ["Al", 0.6758, 0.378, 0.5809], ["Al", 0.423, 0.6741, 0.8936], ["O", 0.2937, 0.8253, 0.5769], ["O", 0.784, 0.655, 0.9024], ["O", 0.2891, 0.3551, 0.722], ["O", 0.9604, 0.2411, 0.7567], ["Al", 0.8359, 0.3379, 0.7642], ["N", 0.7388, 0.9403, 0.9398], ["Al", 0.0195, 0.2233, 0.8966], ["Al", 0.7568, 0.6355, 0.5955], ["Al", 0.8399, 0.5489, 0.5132], ["O", 0.284, 0.2371, 0.7949]]}, "definitions": "The barrier for holes is the channel's valence edge less the insulator's, and that for electrons is the insulator's conduction edge less the channel's. By our own rule, the glass's valence edge passes over one filled level for every 20 anions, which in oxides usually puts it 0.2 to 0.7 eV under the highest, and with nitrogen can put it further. Its conduction edge passes over up to as many empty levels that are spread over fewer than ten atoms.", "run_times": ["r²SCAN and HSE06 on the channel's crystal in our DFT code (8 atoms): 26 s on 16 vCPUs (Intel Xeon).", "melt, quench and vibrations of the glass with PET-MAD, 6 runs (123 atoms): 1,410 to 1,506 s each on 4 vCPUs (Intel Xeon).", "r²SCAN relaxation of the glass in our DFT code, 6 runs (123 atoms): 145 to 904 s each on 16 vCPUs (AMD EPYC, Intel Xeon).", "levels of the glass in our DFT code, once with HSE06 and twice with dielectric-dependent PBE0, 6 runs (123 atoms): 229 to 490 s each on 16 vCPUs (AMD EPYC, Intel Xeon).", "melt and quench of the insulator on the channel with PET-MAD, 10 runs (240 atoms): 1,121 to 1,527 s each on 16 vCPUs (AMD EPYC).", "r²SCAN relaxation of the stack in our DFT code, 10 runs (240 atoms): 83 to 247 s each on 16 vCPUs (AMD EPYC, Intel Xeon)."]}